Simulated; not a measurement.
{"property": "capture of carriers at a defect's level", "host": "Hf₀.₅Zr₀.₅O₂ in hafnia's polar orthorhombic form, with Hf and Zr in alternate (001) planes", "formula": "HfZrO4", "space_group": "Pc", "defect": "C on a site of O next to Ga on a site of Hf", "symbol": "C_O–Ga_Hf", "level": "(-2/-3)", "lies_on": "site 4 of O's 4 kinds (2 Hf and 2 Zr at a mean 2.19 Å in the crystal)", "series": ["Capture at the levels of C_O–Ga_Hf in Hf₀.₅Zr₀.₅O₂ in hafnia's polar orthorhombic form, with Hf and Zr in alternate (001) planes", "Capture at the (-2/-3) level of C_O in Hf₀.₅Zr₀.₅O₂ in hafnia's polar orthorhombic form, with Hf and Zr in alternate (001) planes, alone and with a neighbouring defect", "Capture at the (-2/-3) level of Ga_Hf in Hf₀.₅Zr₀.₅O₂ in hafnia's polar orthorhombic form, with Hf and Zr in alternate (001) planes, alone and with a neighbouring defect"], "method": "Every value is calculated by DFT, and not measured, in our plane-wave PAW DFT code. Each is under its method's name: the screened hybrid HSE06; DD-r²SCAN, which is r²SCAN with a share of 1/ε∞ = 0.205 of unscreened exact exchange; the middle-range hybrid HISS; or plain r²SCAN, whose gap is too narrow. The cell has 144 sites, on r²SCAN's lattice, with one mean-value k-point and smooth cutoffs centred on 510 eV (HSE06 and HISS) and 540 eV (DD-r²SCAN and r²SCAN). Each charge's start came from a search of many sites, shapes and spins in r²SCAN and HSE06, on an earlier build. HSE06 relaxed those starts. To find two states that a downhill path joins, one charge's structure is then given the other charge and relaxed. Each method relaxed both states at those spins, and followed each along the line through the minima, with closed shells kept unpolarised. Lower electronic states were searched for at both minima's structures, and not at the other points. The points take a looser SCF tolerance than the default, which moved a test's energy by under 0.2 meV. Where the carrier leaves its orbital on the defect, the difference of the two curves is extended as a straight line. Levels have Kumagai and Oba's correction (Phys. Rev. B 89, 195205), and count from that method's own band edges. The ions beyond the cell are added, as a second vibration that a point charge displaces, to the relaxation energies, Huang–Rhys factors, light, barriers and cross-sections. Cross-sections follow Alkauskas, Yan and Van de Walle (Phys. Rev. B 90, 075202), on each method's anharmonic curves. All take HSE06's electron–phonon coupling with the bands within 26 meV of the edge, uncorrected for the cell's charge, and a point charge's Sommerfeld factor at HSE06's harmonic mean mass. That analysis is by our own code. There is no spin–orbit coupling, dispersion term, vibrational entropy or narrowing of the gap by vibrations.", "lab_check": {"result": "This kind missed most of the marks that were set before it was compared with measurements. Only its levels passed. The figures are HSE06's, mostly for Si, Ge and GaN, and no gate oxide or silicon nitride was checked.", "levels": "Passed in HSE06 and DD-r²SCAN, and missed in the other two. 55 of 57 were found, and missed by 0.13 eV on average (10% of the gap), and by up to 0.67. DD-r²SCAN's missed by 0.13, HISS's by 0.18 and r²SCAN's by 0.28. Differences within a host missed by 0.14 eV, which is 90% of their mean size, though those over 0.2 eV had the right sign in 93% of pairs. The only three in oxides (Ga₂O₃ and ZnO) were all about 0.4 eV too shallow (34 to 71% of their depth). HSE06's gaps of GaN and AlN are 8% too narrow, and the other hybrids' 5 to 16% too wide. Oxides' gaps may be further off.", "relaxation_energies": "Missed. 20 were too large by 0.17 eV on average (53% of the measured mean), as an offset and not a factor, and the other hybrids' were larger still. In GaN about 0.07 eV of that comes from how the measured ones are defined. Changes within a host were good to 28%, and those over 0.1 eV had the right sign in 96% of pairs. Ten phonon energies were 37% too low, largely as they leave out the ions beyond the cell.", "light": "Missed. All 16 energies were too low, by 0.45 eV on average (17%; DD-r²SCAN's missed by 12% and HISS's by 11%) and by up to 1.3 in ZnO, though changes over 0.2 eV within a host all had the right sign. Ten widths in GaN were within 11% on average, but their order was unreliable.", "cross_sections": "Missed badly. 30 of 44 got a value. The 16 that release under three times their relaxation energy were off by a median factor of 10, and by up to 10⁵. The other 14 were off by a median factor of about 6,000, and by up to 10¹⁰ or more, nearly all too low, as were all 7 at attractive centres.", "barriers": "Missed. The cross-sections' own had a value for only 11, which missed by 0.02 eV on average, or as much as their size. Of the 16 classical barriers on the curves, 8 were under 0.1 eV, and the rest were 0.12 to 2.3 eV. So a high barrier or a small cross-section here doesn't show that the real capture is slow."}, "known_error": "A random sample, of 69 levels of 25 defects, was repeated in HSE06 in a cell about twice as large, at one k-point. In gaps over 2 eV the levels moved by 0.3% of the gap on average, the relaxation energies by 1.5% of their mean and the barriers by 5% of theirs. In narrower gaps those were 1.3%, 7% and 27%, the last mostly in a few cases. Cross-sections typically moved under twofold, but at worst by over 10⁵ (in Ge). By the later, fuller set of those repeats, about one in nine distances between the minima, and one in seven Huang–Rhys factors, moved by 10% or more. Searching 26 crossings in all coordinates changed their barriers by about 20% of their mean, and lowered 5 by over 0.1 eV. In a small cell, VASP's HSE06 repeated 172 sums of the two relaxation energies to 0.3% of their mean in the wider gaps, and to 0.5% in the narrower. In one more it ended in another electronic state, and was 55% higher. A barrier that rests on an extended curve is rough. Searching 61 defects again, with three times the random moves, found a lower state at 7 of their 183 stable charges (4%).", "definitions": "Q is the mass-weighted distance along the straight line from the higher charge's minimum (x = 0) to the lower's (x = 1). A charge's relaxation energy is its energy at the other's structure above its own minimum. Its phonon energy is from the cell's curvature along Q about that minimum, and its Huang–Rhys factor counts the phonons in its relaxation. A barrier on the curves is the least classical energy at which the two states meet, with the carrier at its band's edge. Tunnelling or a crossing off the line can make a real activation energy far lower, and a repulsive centre's field adds to it. Marcus's is (released − λ)²/4λ, for the mean relaxation energy λ, where the two are within twofold. A capture is inverted if it releases more than the final charge's relaxation energy. Light's energies are vertical ones, between the level and that band's edge. They're given where they lie in the gap and both charges keep the carrier on the defect, and don't show that it glows. A width is at half height, for a Gaussian. It takes one vibration along the line for all those in the cell, and so is narrower than they would give wherever soft and stiff ones both take part. A cross-section is for direct capture by many phonons alone, into one final structure, and is the coefficient over √(3kT/m), with the density-of-states mass. It leaves out capture through excited or hydrogen-like states, other vibrations, Auger capture and light, so a real one can be far larger. The carrier is taken to be in its band, though many oxides trap holes by themselves. A host's atom between the sites, with an empty site beside it, has sometimes just swung aside by about 1 Å, with its bonds whole. A small v is a vacancy.", "notes_with_values_in_HSE06_unless_they_name_another_method": ["In this host HSE06 traps a hole with no defect, about 0.35 eV from its band's edge. So a defect binds one only by as much as its level is deeper than that.", "Some of these results are doubtful; see the notes after them."], "band_gap_eV": {"HSE06": 5.62, "DD-r²SCAN": 6.33, "HISS": 6.49, "r²SCAN": 4.47}, "level_above_valence_band_eV": {"HSE06": 3.38, "DD-r²SCAN": 3.86, "HISS": 4.13, "r²SCAN": 2.66}, "distance_between_the_minima_u½Å": {"HSE06": 2.47, "DD-r²SCAN": 2.46, "HISS": 2.47, "r²SCAN": 2.42}, "longest_move_of_an_atom_Å": {"HSE06": 0.1, "DD-r²SCAN": 0.1, "HISS": 0.11, "r²SCAN": 0.1}, "part_of_each_relaxation_energy_from_ions_beyond_the_cell_eV": 0.29, "states": [{"charge": -2, "net_spin_μB": 1, "structure_in_HSE06": "One C lies on a 4-fold site of O, with 1 Ga at 1.95 Å, 2 Zr at 2.27 to 2.33 Å, 1 Hf at 2.28 Å and 7 O at 2.54 to 2.87 Å. One Ga lies 0.42 Å from a 7-fold site of Hf, with 3 O at 1.91 to 1.97 Å and 1 C at 1.95 Å. Those two atoms are 1.95 Å apart.", "relaxation_energy_eV": {"HSE06": 1.03, "DD-r²SCAN": 1.05, "HISS": 1.1, "r²SCAN": 0.96}, "phonon_energy_meV": {"HSE06": 32, "DD-r²SCAN": 32, "HISS": 33, "r²SCAN": 31}, "Huang_Rhys_factor": {"HSE06": 27.0, "DD-r²SCAN": 27.0, "HISS": 28.0, "r²SCAN": 25.0}}, {"charge": -3, "net_spin_μB": 0, "structure_in_HSE06": "One C lies on a 4-fold site of O, with 1 Ga at 1.94 Å, 2 Zr at 2.15 to 2.19 Å, 1 Hf at 2.18 Å and 3 O at 2.68 to 2.72 Å. One Ga lies 0.41 Å from a 7-fold site of Hf, with 4 O at 1.93 to 2.45 Å and 1 C at 1.94 Å. Those two atoms are 1.94 Å apart.", "relaxation_energy_eV": {"HSE06": 1.02, "DD-r²SCAN": 1.04, "HISS": 1.09, "r²SCAN": 0.95}, "phonon_energy_meV": {"HSE06": 33, "DD-r²SCAN": 33, "HISS": 34, "r²SCAN": 32}, "Huang_Rhys_factor": {"HSE06": 26.0, "DD-r²SCAN": 26.0, "HISS": 27.0, "r²SCAN": 24.0}}], "electron_capture": {"reaction": "C_O–Ga_Hf(-2) + e⁻ → C_O–Ga_Hf(-3)", "centre": "repulsive", "energy_released_eV": {"HSE06": 2.24, "DD-r²SCAN": 2.48, "HISS": 2.37, "r²SCAN": 1.8}, "Marcus's_barrier_eV": {"HSE06": 0.36, "DD-r²SCAN": 0.49, "HISS": 0.37, "r²SCAN": 0.19}, "emitted_light_eV": {"HSE06": 1.22, "DD-r²SCAN": 1.43, "HISS": 1.27, "r²SCAN": 0.85}, "its_width_at_0_K_eV": {"HSE06": 0.5, "DD-r²SCAN": 0.51, "HISS": 0.52, "r²SCAN": 0.49}, "absorbed_light_that_frees_the_carrier_eV": {"HSE06": 3.27, "DD-r²SCAN": 3.53, "HISS": 3.47, "r²SCAN": 2.76}, "direct_multiphonon_cross_section_at_300_K_cm²": {"HSE06": 3.1e-22, "DD-r²SCAN": 1.9e-23, "HISS": 2.4e-22, "r²SCAN": 1.8e-20}, "its_range_among_the_hybrids_in_decades": 1.2, "in_HSE06": {"coupling_eV_per_u½Å": 0.017, "coupling_taken_at": "C_O–Ga_Hf(-3)", "Sommerfeld_factor_at_300_K": 0.0004, "coefficient_at_300_K_cm³_per_s": 2.7e-15, "cross_section_cm²": {"150 K": 5e-24, "450 K": 4.6e-21}, "its_activation_energy_near_300_K_eV": 0.17}}, "hole_capture": {"reaction": "C_O–Ga_Hf(-3) + h⁺ → C_O–Ga_Hf(-2)", "centre": "attractive", "energy_released_eV": {"HSE06": 3.38, "DD-r²SCAN": 3.86, "HISS": 4.13, "r²SCAN": 2.66}, "barrier_rests_on_an_extended_curve_in": "HSE06, DD-r²SCAN, HISS and r²SCAN", "Marcus's_barrier_eV": {"HSE06": 1.35, "DD-r²SCAN": 1.88, "HISS": 2.09, "r²SCAN": 0.76}, "emitted_light_eV": {"HSE06": 2.35, "DD-r²SCAN": 2.8, "HISS": 3.03, "r²SCAN": 1.7}, "its_width_at_0_K_eV": {"HSE06": 0.51, "DD-r²SCAN": 0.52, "HISS": 0.53, "r²SCAN": 0.5}, "absorbed_light_that_frees_the_carrier_eV": {"HSE06": 4.4, "DD-r²SCAN": 4.9, "HISS": 5.22, "r²SCAN": 3.62}, "doubts_on_the_cross_section": "In HSE06 the capture releases over three times its relaxation energy, where one vibration gives far too little, and other routes usually take over. An attractive centre often captures much faster through its hydrogen-like states.", "direct_multiphonon_cross_section_at_300_K_cm²": {"HSE06": "under 1e-24", "DD-r²SCAN": "under 1e-24", "HISS": "under 1e-24", "r²SCAN": 2.5e-23}, "in_HSE06": {"coupling_eV_per_u½Å": 0.0009, "coupling_taken_at": "C_O–Ga_Hf(-2)", "Sommerfeld_factor_at_300_K": 27.0}}, "agreement_between_methods": {"the_level_lies": {"in the gap's upper half": "HSE06, DD-r²SCAN, HISS and r²SCAN"}, "the_lower_barrier_on_the_curves_is": {"the electron's": "HSE06, DD-r²SCAN, HISS and r²SCAN"}, "the_electron's_capture_is": {"inverted": "HSE06, DD-r²SCAN, HISS and r²SCAN"}, "the_hole's_capture_is": {"inverted": "HSE06, DD-r²SCAN, HISS and r²SCAN"}, "range_of_λ_among_the_hybrids_as_percent_of_its_mean": 7}, "atoms_in_HSE06": {"orbital_that_takes_the_carrier": "By Löwdin's projections at x = 0.5 and one k-point, which can make like atoms differ, it has 54% on C1 (mostly p), 12% on Zr1 (mostly d), 8% on Hf1 (mostly d) and 7% on Zr2 (mostly d), and 2% on the half of the atoms that is furthest from the defect.", "bonds_and_near_distances_that_change_most_Å_from_-2_to_-3": ["Zr2–C1 2.326 → 2.189", "Zr1–C1 2.266 → 2.146", "Hf1–C1 2.282 → 2.175", "Hf1–O9 2.069 → 2.165", "O3–Ga1 1.974 → 2.056", "Zr2–O10 2.249 → 2.328"], "columns": "atom | place at x = 0, in Å from the defect's middle | move to x = 1, in Å | moments at x = 0 and 1, in μB | Bader charges likewise", "nearest_atoms": ["C1 | -0.65 -0.59 0.42 | -0.05 -0.06 0.06 | 0.56 0.00 | -1.43 -1.77", "Ga1 | 0.65 0.59 -0.42 | -0.07 -0.06 0.06 | 0.03 0.00 | 1.79 1.77", "O1 | -0.26 1.99 -1.36 | -0.01 -0.03 0.00 | 0.00 0.00 | -1.37 -1.37", "O2 | 1.23 1.33 1.29 | 0.02 0.03 -0.02 | 0.02 0.00 | -1.36 -1.36", "O3 | 2.30 1.22 -1.30 | -0.01 -0.01 -0.01 | 0.00 0.00 | -1.37 -1.37", "Zr1 | 0.35 -2.08 1.80 | -0.05 0.06 0.00 | 0.09 0.00 | 2.62 2.54", "Hf1 | -1.99 -2.12 -0.62 | 0.05 0.07 -0.01 | 0.09 0.00 | 2.69 2.65", "Zr2 | -2.32 0.25 1.81 | 0.08 -0.06 -0.02 | 0.04 0.00 | 2.63 2.56", "O4 | 2.03 -1.16 0.72 | 0.01 0.03 -0.01 | 0.00 0.00 | -1.35 -1.35", "O5 | -1.10 -0.93 -2.05 | -0.01 -0.01 -0.10 | 0.05 0.00 | -1.32 -1.34", "O6 | 1.79 -1.25 -1.97 | 0.00 -0.02 -0.01 | 0.00 0.00 | -1.37 -1.37", "O7 | -0.93 -0.73 3.10 | -0.01 -0.02 0.09 | 0.03 0.00 | -1.39 -1.39", "O8 | -1.46 -3.12 1.16 | 0.00 -0.03 -0.01 | 0.00 0.00 | -1.37 -1.37", "O9 | -2.91 -3.80 -1.39 | -0.01 -0.01 0.00 | 0.02 0.00 | -1.38 -1.39", "O10 | -2.89 1.27 3.73 | 0.00 0.00 0.02 | 0.00 0.00 | -1.39 -1.39"]}, "curves_in_HSE06": {"columns": "x | Q in u½Å | the cell's energy in eV above its own minimum, of C_O–Ga_Hf(-2) | of C_O–Ga_Hf(-3). Brackets mark a point that the curve leaves out, as one charge's electrons are changing their state there or before it, and a dash one that wasn't obtained.", "points": ["-1.91 | -4.71 | 2.596 | (5.381)", "-1.40 | -3.44 | 1.398 | 3.868", "-0.91 | -2.25 | 0.598 | 2.548", "-0.44 | -1.08 | 0.138 | 1.482", "0.00 | 0.00 | 0.000 | 0.735", "0.25 | 0.62 | 0.046 | 0.419", "0.50 | 1.23 | 0.184 | 0.189", "0.75 | 1.85 | 0.415 | 0.048", "1.00 | 2.47 | 0.742 | 0.000", "1.43 | 3.52 | 1.527 | 0.146", "1.87 | 4.60 | 2.612 | 0.610", "2.30 | 5.67 | (3.906) | 1.411", "2.74 | 6.76 | – | 2.613"]}, "host_crystal": {"primitive_cell_Å": ["0.0000 5.0511 0.0000", "-0.0077 0.0000 5.0781", "5.2654 0.0000 -0.0080"], "supercell_matrix": [[-2, 1, -1], [1, -2, -1], [-1, -2, 1]], "nearest_image_Å": 12.5, "means_over_directions_in_r²SCAN": {"optical_permittivity": 4.88, "static_permittivity": 23.6, "mean_longitudinal_optical_phonon_meV": 83}, "masses_of_one_band_and_valley_in_HSE06": {"electron": {"density_of_states": 1.8, "harmonic_mean": 1.8}, "hole": {"density_of_states": 2.5, "harmonic_mean": 1.7}}}, "notes_on_the_results": {"notes_with_values_in_HSE06_unless_they_name_another_method": ["C_O–Ga_Hf(-2) is never the lowest charge (a negative U), by at least 0.20 eV: +1 and -3 are equal at 3.58 eV from the valence band's edge."]}, "run_times": ["HSE06 relaxation and search for lower electronic states in our DFT code, 3 runs (144 atoms): 27 to 34 s each on one H100.", "HSE06 in our DFT code: both charges' relaxations, the points of both curves, and the searches for lower electronic states (144 atoms): 245 s on one H100.", "HSE06 relaxation of the perfect supercell, and band edges in the primitive cell, in our DFT code (144 atoms): 24 s on one H200.", "HSE06 electron–phonon couplings with the band edges in our DFT code (144 atoms): 169 s on one H100.", "DD-r²SCAN in our DFT code: both charges' relaxations, the points of both curves, and the searches for lower electronic states (144 atoms): 336 s on one H100.", "DD-r²SCAN relaxation of the perfect supercell, and band edges in the primitive cell, in our DFT code (144 atoms): 24 s on one H200.", "HISS in our DFT code: both charges' relaxations, the points of both curves, and the searches for lower electronic states (144 atoms): 325 s on one H100.", "HISS relaxation of the perfect supercell, and band edges in the primitive cell, in our DFT code (144 atoms): 34 s on one H200.", "r²SCAN in our DFT code: both charges' relaxations, the points of both curves, and the searches for lower electronic states (144 atoms): 989 s on 32 vCPUs (Intel Xeon 6975P-C).", "r²SCAN relaxation of the perfect supercell, and band edges in the primitive cell, in our DFT code (144 atoms): 17 s on 32 vCPUs (AMD EPYC)."]}